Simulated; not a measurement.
{"formula": "Sc5Mg4Au", "space_group": "P4/mmm", "property": "plasma frequency and Fermi velocity", "method": {"name": "r²SCAN", "program": "The DFT code and BoltzTraP2 26.3.1", "known_error": "In our tests on 28 metals, its plasma frequencies missed the measured ones by 13% in the median and were mostly too high, most of all in the magnets Fe and FeSn, at 1.7 and 2.6 times the measured."}, "notes": ["BoltzTraP2 interpolated the bands from 588 irreducible k-points. The sums over the Fermi surface are at 300 K, without spin–orbit coupling. The plasma frequency is Drude's, unscreened. All electrons are taken to have one mean free path λ, which isn't calculated. Correlations that make electrons heavier are left out.", "These are the figures of the magnetic order that is given, and can change much with that order."], "caution": "The crystal's structure or ground state is in some doubt; see the notes after the results.", "structure": {"cell": {"a": 3.53, "c": 17.897}, "sites": [["Sc", "1a", 0, 0, 0], ["Sc", "2g", 0, 0, 0.2075], ["Sc", "2g", 0, 0, 0.4123], ["Mg", "2h", 0.5, 0.5, 0.1036], ["Mg", "2h", 0.5, 0.5, 0.3082], ["Au", "1d", 0.5, 0.5, 0.5]], "relaxed_in": "r²SCAN", "starting_structure": "a calculated one from the Alexandria database"}, "values": {"plasma_frequency_eV": 3.48, "rms_fermi_velocity_1e5_m_per_s": 3.64, "resistivity_times_mean_free_path_1e-16_ohm_m2": 16.1, "lowest_plasma_frequency_eV": 3.06, "highest_plasma_frequency_eV": 3.67, "resistivity_times_mean_free_path_along_best_axis_1e-16_ohm_m2": 14.7, "resistivity_times_mean_free_path_along_worst_axis_1e-16_ohm_m2": 19.9, "spin_polarisation_of_current_percent": -5}, "ground_state": {"method": "r²SCAN", "program": "dft", "energy_above_hull_meV_per_atom": 32, "magnetic_order": "ferrimagnetic", "kind_of_order_is_decided_in_this_method": false}, "notes_on_the_results": {"notes": ["The plasma frequency is 3.67 eV in the ab plane and 3.06 along c, with a root mean square of 3.48.", "The resistivity times λ is 14.7 × 10⁻¹⁶ Ω m² in the ab plane and 19.9 along c, with a harmonic mean of 16.1.", "The mean plasma frequency is 2.39 eV for the majority spin and 2.53 eV for the minority spin, which add in squares. In these sums the two spins have 0.39 and 0.39 states per eV and atom, with root-mean-square velocities of 3.54 and 3.74 × 10⁵ m/s. With one relaxation time, the current's spin polarisation is 5%, in favour of the minority spin.", "The remaining notes are on the crystal's structure and ground state.", "The magnetic order is undecided, since the lowest states are too close to rank with confidence. DFT often gives a metal weak moments that the real one lacks, so this one's may not be real."]}, "run_times": {"this_property": ["r²SCAN single point with band energies, 7 runs (10 atoms, 392 k-points, spin-polarised): from 16 s (bands at 56 k-points) to 46 s (bands at 588 k-points) on 16 vCPUs (AMD EPYC), summing to 3.9 min.", "BoltzTraP2, band interpolation and Boltzmann transport, 4 runs (10 atoms): from 6 s (20 bands, 56 irreducible k-points) to 11 s (22 bands, 588 irreducible k-points) on 4 vCPUs (AMD EPYC), summing to 29 s.", "Together these used 65 vCPU-minutes."]}}